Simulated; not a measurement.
{"molecule": "Fe(CO)5", "what": "How pentacarbonyliron ionises, takes up an electron and breaks into ions, in the gas", "formula": "C5FeO5", "ligands": {"CO": "carbonyl"}, "about": "Each species is calculated as one molecule in vacuum, in its lowest form found. Molecules are chosen to fill series, and some have never been made.", "series": ["The ions of M(CO)5, in the gas", "The ions of Fe(CO)4L (L neutral), in the gas", "The ions of Fe(CO)ₙ, in the gas", "Ions by the loss of CO from M(CO)5, in the gas", "Ions by the loss of CO from Fe(CO)4L (L neutral), in the gas", "Ions by the loss of L from Fe(CO)4L (L neutral), in the gas", "Ions by the loss of CO from Fe(CO)ₙ, in the gas"], "method": {"program": "PySCF 2.15.1, with density fitting. Our own code converges most of its orbitals, by direct minimisation, moves the atoms, and does some of its sums in a faster order.", "structures": "Relaxed in ωB97X-D3(BJ) and def2-TZVP (def2-SVP on C and H past 12 atoms), with core potentials beyond Kr, and with diffuse s and p functions for an anion. Differences of its forces gave the harmonic vibrations. Hirshfeld's charges and spins rest on spherical, spin-restricted Hartree–Fock atoms in their ground configurations, with fractional fillings.", "search": "A neutral's shapes, conformers and spins were searched with the learned potential OrbMol-v2, and then with DFT. Each ion was relaxed in its likely spins, first in def2-SVP, from the neutral's structure, from forms that the potential proposed and, with up to 8 atoms, from stretched and bent ones. It's the lowest form that any start reached, even if its bonds changed. Other isomers weren't searched for, and may lie lower. A second search for Fe(CO)5⁻ started with a neutral ligand pulled off.", "energies": "Differences of single points on those structures, with all electrons and scalar relativity (X2C), in x2c-TZVPPall with diffuse s, p and d functions (on H, x2c-TZVPall with a diffuse s). Each electronic state is the lowest found in ωB97X-D3(BJ), and the other methods start from it. Open shells are unrestricted, and so is a singlet where that was found to lower it. The main method is ωB97M-V, whose VV10 term is added after convergence, and B2GP-PLYP is a double hybrid. Each species has the spin that is lowest in ωB97M-V, unless all three other functionals put another lower. PBE0, and r²SCAN more so, tend to spread a hole or an extra electron too widely, which makes such ions too stable. An anion counts only if it holds its electron, in ωB97M-V and at its own structure, since the energy of one that doesn't depends on the basis.", "CCSD(T)": "On BHandHLYP's determinant of the same state, in x2c-QZVPPall with diffuse s to f functions (on H, x2c-TZVPPall with diffuse s and p). The empty orbitals are cut to the natural ones with fillings over about 10⁻⁴, and MP2 adds the rest. The valence is correlated, with the outer core of groups 1 to 12 and the filled d shell of groups 13 and 14. It isn't extrapolated to a complete basis.", "shared_terms": "Every method's value includes the same spin–orbit shift, from two-component X2C with Boettger's screening, in a split-valence basis, with 30% exact and 70% non-collinear Slater exchange, whose spin part is scaled where a transition metal's spin would otherwise change. In tests that scaling itself lowered a state by up to 0.14 eV (2% of an ionisation energy), and which states had it isn't recorded. The shift can also miss much of a degenerate level's lowering, which matters most in small radicals of heavy metals. Adiabatic values and thresholds are for 0 K, with the same unscaled zero-point energies. Vertical ones have none. An affinity is positive where the anion lies below the neutral.", "neutrals_whose_search_was_refined_in_PBE0-D3(BJ)_in_dft": ["Fe(CO)5", "Fe(CO)4", "CO"]}, "checks_against_measurements": ["On 24 measured vertical ionisation energies of transition metals' compounds (d⁰ and d¹⁰ halides and oxides, metallocenes and two carbonyls), ωB97M-V is off by a mean of 0.22 eV (2.3%), which passes the limit of 5% that was set beforehand, as do its trends. It had no case like this one, so this counts as unchecked.", "On 23 measured adiabatic ionisation energies of transition metals' compounds (small oxides, carbonyls, Cp compounds and three monofluorides), ωB97M-V is off by a mean of 0.22 eV (2.9%), which passes the limit of 5% that was set beforehand, as do its trends. Its mean signed error is -1.8%, and its largest is 0.68 eV. Its differences between related molecules are 16% off, and 37 of the 38 that are clearly not zero have the right sign. The other methods' mean errors are PBE0-D3(BJ) 2.4% on 23, r²SCAN-D4 2.7% on 23, B2GP-PLYP-D3(BJ) 7.1% on 23, CCSD(T) 1.7% on 14.", "On 36 measured adiabatic electron affinities of transition metals' compounds (mostly oxides and carbonyls, with only two halides), ωB97M-V is off by a mean of 0.20 eV (9.8%), which passes the limit of 12% that was set beforehand, as do its trends. It had no case like this one, so this counts as unchecked.", "On 14 measured vertical detachment energies (two thirds of them of metal halides' closed-shell anions), ωB97M-V is off by a mean of 0.13 eV (2.7%), but that is too few to judge. It gave no value for 1 more. Its mean signed error is -2.0%, and its largest is 0.22 eV. Its differences between related molecules are 17% off, and 5 of the 5 that are clearly not zero have the right sign. The other methods' mean errors are PBE0-D3(BJ) 11.1% on 14, r²SCAN-D4 15.0% on 14, B2GP-PLYP-D3(BJ) 5.4% on 14, CCSD(T) 1.2% on 14.", "On 16 measured thresholds of dissociative ionisation (of halomethanes, three hydrides and three carbonyls), ωB97M-V is off by a mean of 0.25 eV (2.1%), which passes the limit of 3% that was set beforehand, as do its trends. Its mean signed error is -2.1%, and its largest is 0.86 eV. Its differences between related molecules are 8% off, and 20 of the 21 that are clearly not zero have the right sign. The other methods' mean errors are PBE0-D3(BJ) 0.8% on 16, r²SCAN-D4 2.1% on 16, B2GP-PLYP-D3(BJ) 4.0% on 16, CCSD(T) 1.0% on 14.", "Vertical affinities and the other thresholds have no check of their own."], "check_of_the_search": "120 of these molecules, of up to 25 atoms, were drawn at random and calculated again from other starts, with twice the search. Of 63 main-group ones, 59 kept their ionisation energies and adiabatic affinity within 0.05 eV (about 0.5% of an ionisation energy), and in 1 a value changed by over 0.2 eV or only one search found the ion. Of 57 with a transition metal, 54 kept their ionisation energies and adiabatic affinity within 0.05 eV (about 0.5% of an ionisation energy), and in none a value changed by over 0.2 eV or only one search found the ion.", "check_in_a_second_code": "Psi4 1.11 repeated ωB97M-V's single points for 56 small molecules drawn at random, from its own first guess and with no search for the electronic state. Of 99 adiabatic ionisation energies and affinities, 88 agree within 0.02 eV (about 0.2% of an ionisation energy, or 1% of an affinity), and 9 differ by over 0.1 eV. In 8 of those Psi4's total energies are the higher, as they would be if it stopped in a higher state. The median difference is 0.3 meV. ", "doubts": ["Some of these results are doubtful; see the notes after them."], "ionisation": {"vertical_ionisation_energy": {"eV": {"ωB97M-V": 8.21, "PBE0-D3(BJ)": 8.44, "r²SCAN-D4": 8.72, "B2GP-PLYP-D3(BJ)": 9.9, "CCSD(T)": 8.61}, "agreement": "They agree on its sign, and span 1.69 eV (21% of ωB97M-V's).", "of_which_eV": {"spin–orbit": 0.0}}, "adiabatic_ionisation_energy": {"eV": {"ωB97M-V": 7.3, "PBE0-D3(BJ)": 7.7, "r²SCAN-D4": 8.18, "B2GP-PLYP-D3(BJ)": 9.48, "CCSD(T)": 7.95}, "agreement": "They agree on its sign, and span 2.18 eV (30% of ωB97M-V's).", "of_which_eV": {"zero-point": -0.04, "spin–orbit": 0.0}}, "the_ion's_relaxation_from_the_neutral's_structure_in_ωB97M-V_eV": -0.87, "the_orbital_that_is_emptied_in_ωB97M-V": {"percent_on": {"Fe 3d": 60, "C 2p": 19, "O 2p": 15}, "rms_radius_Å": 1.5, "without_that_electron_it_is_a": "doublet"}}, "attachment": {"adiabatic_electron_affinity": {"the_ion_is": "loosely held pieces", "eV": {"ωB97M-V": 0.68, "PBE0-D3(BJ)": 0.71, "r²SCAN-D4": 0.83, "B2GP-PLYP-D3(BJ)": -1.18, "CCSD(T)": 0.61}, "agreement": "They disagree on its sign, and span 2.01 eV (296% of ωB97M-V's).", "of_which_eV": {"zero-point": 0.13, "spin–orbit": 0.0}}, "anion's_vertical_detachment_energy": {"the_ion_is": "loosely held pieces", "eV": {"ωB97M-V": 2.7, "PBE0-D3(BJ)": 2.91, "r²SCAN-D4": 3.19, "B2GP-PLYP-D3(BJ)": 2.54, "CCSD(T)": 3.03}, "agreement": "They agree on its sign, and span 0.65 eV (24% of ωB97M-V's).", "of_which_eV": {"spin–orbit": 0.0}}, "the_extra_electron's_orbital_in_the_relaxed_anion_in_ωB97M-V": {"percent_on": {"Fe 3d": 51, "C 2p": 25, "O 2p": 17}, "rms_radius_Å": 1.7, "without_that_electron_it_is_a": "triplet"}, "notes": ["At the neutral's structure, Fe(CO)5⁻ isn't bound in these calculations, so no vertical affinity is given.", "Fe(CO)5⁻ has 1 stretched or broken Fe–C bond (3.75 Å). Without the long bond, its pieces are C4FeO4 (Hirshfeld charge -0.98) and CO (Hirshfeld charge -0.02).", "A spectrum is unlikely to show the adiabatic value, since that form is so unlike the neutral, and a barrier may lie between them."]}, "breaking": {"a_threshold_is": "The least energy that an electron has to bring, for two parts at rest in their lowest forms. An ion can appear later than that, since no barrier or rate of breaking is calculated, and attachment happens only at the molecule's resonances, which aren't calculated either. A negative threshold means that the step gives out energy. To break a bond into neutrals or an ion pair, an electron usually has to excite the molecule first, which can take several eV more than the energy given. Only the breaks that are listed were calculated, and another, such as one within a ligand or the loss of H2 or HX, may need less.", "breaks": [{"parts": [{"species": "Fe(CO)4", "name": "tetracarbonyliron", "spins": {"Fe(CO)4": "triplet", "Fe(CO)4⁺": "doublet", "Fe(CO)4⁻": "doublet"}, "in_ωB97M-V_eV": {"adiabatic ionisation energy": 6.96, "adiabatic electron affinity": 1.92}}, {"species": "CO", "name": "carbon monoxide", "spins": {"CO": "singlet", "CO⁺": "doublet"}, "in_ωB97M-V_eV": {"adiabatic ionisation energy": 14.21}, "notes": ["No form of CO⁻ was found that holds its electron and lies less than 1 eV above CO, in ωB97X-D3(BJ) and without zero-point energy."]}], "thresholds": [{"bond dissociation energy at 0 K": "Fe(CO)5 → Fe(CO)4 + CO", "eV": {"ωB97M-V": 1.34, "PBE0-D3(BJ)": 1.58, "r²SCAN-D4": 1.86, "B2GP-PLYP-D3(BJ)": 3.37, "CCSD(T)": 1.87}, "agreement": "They agree on its sign, and span 2.03 eV (151% of ωB97M-V's).", "of_which_eV": {"zero-point": -0.16, "spin–orbit": 0.0}}, {"dissociative ionisation": "e⁻ + Fe(CO)5 → Fe(CO)4⁺ + CO + 2 e⁻", "eV": {"ωB97M-V": 8.29, "PBE0-D3(BJ)": 8.87, "r²SCAN-D4": 9.61, "B2GP-PLYP-D3(BJ)": 10.93, "CCSD(T)": 9.3}, "agreement": "They agree on its sign, and span 2.64 eV (32% of ωB97M-V's).", "of_which_eV": {"zero-point": -0.13, "spin–orbit": 0.0}, "dissociation_energy_of_Fe(CO)5⁺_into_these_in_ωB97M-V_eV": 0.99}, {"dissociative ionisation": "e⁻ + Fe(CO)5 → Fe(CO)4 + CO⁺ + 2 e⁻", "eV": {"ωB97M-V": 15.55, "PBE0-D3(BJ)": 15.56, "r²SCAN-D4": 15.7, "B2GP-PLYP-D3(BJ)": 17.39, "CCSD(T)": 15.86}, "agreement": "They agree on its sign, and span 1.84 eV (12% of ωB97M-V's).", "of_which_eV": {"zero-point": -0.16, "spin–orbit": 0.0}, "dissociation_energy_of_Fe(CO)5⁺_into_these_in_ωB97M-V_eV": 8.25}, {"dissociative attachment": "e⁻ + Fe(CO)5 → Fe(CO)4⁻ + CO", "eV": {"ωB97M-V": -0.59, "PBE0-D3(BJ)": -0.6, "r²SCAN-D4": -0.72, "B2GP-PLYP-D3(BJ)": 1.29, "CCSD(T)": -0.51}, "agreement": "They disagree on its sign, and span 2.01 eV (341% of ωB97M-V's).", "of_which_eV": {"zero-point": -0.15, "spin–orbit": 0.0}, "dissociation_energy_of_Fe(CO)5⁻_into_these_in_ωB97M-V_eV": 0.09}, {"ion pair": "e⁻ + Fe(CO)5 → Fe(CO)4⁻ + CO⁺ + e⁻", "eV": {"ωB97M-V": 13.63, "PBE0-D3(BJ)": 13.37, "r²SCAN-D4": 13.12, "B2GP-PLYP-D3(BJ)": 15.32, "CCSD(T)": 13.49}, "agreement": "They agree on its sign, and span 2.20 eV (16% of ωB97M-V's).", "of_which_eV": {"zero-point": -0.14, "spin–orbit": 0.0}}]}], "notes": ["In ωB97M-V the lowest dissociative ionisation here is e⁻ + Fe(CO)5 → Fe(CO)4⁺ + CO + 2 e⁻, at 8.29 eV. It's the lowest in the other methods too."]}, "structures": [{"species": "Fe(CO)5", "spin": "singlet", "in_ωB97X-D3(BJ)": {"parts": [{"part": "Fe", "count": 1, "Hirshfeld_charge_e": -0.07}, {"part": "CO", "count": 2, "distances_Å": {"Fe–C": 1.815}, "Hirshfeld_charge_e": 0.05}, {"part": "CO", "count": 3, "distances_Å": {"Fe–C": 1.805}, "Hirshfeld_charge_e": -0.01}], "angles_degrees": {"C–Fe–C": [90, 120, 180]}, "zero_point_energy_eV": 1.177, "atoms_Å": "Fe 0.000 0.000 0.000; C -1.280 -1.212 -0.431; O -2.081 -1.970 -0.700; C 0.814 -0.296 -1.584; O 1.328 -0.483 -2.582; C 1.280 1.212 0.431; O 2.080 1.970 0.701; C -1.262 1.283 0.142; O -2.057 2.093 0.231; C 0.448 -0.987 1.443; O 0.730 -1.609 2.354"}}, {"species": "Fe(CO)5⁺", "spin": "doublet", "⟨S²⟩_in_ωB97M-V": 0.76, "spins_relaxed": ["doublet", "quartet"], "starts_relaxed": {"by the learned potential": 21, "by DFT": 3}, "in_ωB97X-D3(BJ)": {"parts": [{"part": "Fe", "count": 1, "Hirshfeld_charge_e": 0.08, "Hirshfeld_spin": 0.88}, {"part": "CO", "count": 4, "distances_Å": {"Fe–C": 1.894}, "Hirshfeld_charge_e": 0.19, "Hirshfeld_spin": 0.03}, {"part": "CO", "count": 1, "distances_Å": {"Fe–C": 1.94}, "Hirshfeld_charge_e": 0.16, "Hirshfeld_spin": 0.01}], "angles_degrees": {"C–Fe–C": [89, 96, 168]}, "zero_point_energy_eV": 1.14, "atoms_Å": "Fe 0.000 0.000 0.000; C -1.423 -1.222 -0.263; O -2.260 -1.950 -0.425; C 0.868 -0.326 -1.704; O 1.370 -0.513 -2.690; C 1.244 1.287 0.619; O 1.985 2.048 0.978; C -1.116 1.402 -0.613; O -1.773 2.230 -0.986; C 0.939 -1.336 0.958; O 1.499 -2.132 1.515"}}, {"species": "Fe(CO)5⁻", "spin": "doublet", "⟨S²⟩_in_ωB97M-V": 0.78, "starts_relaxed": {"by the learned potential": 18, "by DFT": 6}, "in_ωB97X-D3(BJ)": {"parts": [{"part": "Fe", "count": 1, "Hirshfeld_charge_e": -0.16, "Hirshfeld_spin": 0.82}, {"part": "CO", "count": 3, "distances_Å": {"Fe–C": 1.779}, "Hirshfeld_charge_e": -0.21, "Hirshfeld_spin": 0.06}, {"part": "CO", "count": 1, "distances_Å": {"Fe–C": 1.769}, "Hirshfeld_charge_e": -0.18, "Hirshfeld_spin": -0.01}, {"part": "CO", "count": 1, "distances_Å": {"Fe–C": 3.747}, "Hirshfeld_charge_e": -0.02, "Hirshfeld_spin": 0.0}], "angles_degrees": {"C–Fe–C": [62, 63, 80, 98, 99, 118, 178]}, "zero_point_energy_eV": 1.05, "atoms_Å": "Fe 0.000 0.000 0.000; C -0.929 -1.475 0.357; O -1.572 -2.399 0.634; C -0.070 0.654 -1.657; O -0.153 1.120 -2.714; C 1.462 0.314 0.965; O 2.375 0.555 1.637; C -1.073 1.164 0.790; O -1.773 1.922 1.312; C 0.048 -1.323 3.505; O -0.687 -0.572 3.915"}}], "notes_on_the_results": {"doubts": ["ωB97M-V's adiabatic ionisation energy is 0.68 eV (8%) below the measured value that our check had for this molecule. CCSD(T) is within 0.03 eV of it.", "ωB97M-V's threshold for Fe(CO)4⁺ + CO is 0.86 eV (10%) below the measured value that our check had for this molecule. CCSD(T) is within 0.42 eV of it.", "ωB97M-V is 1.01 eV from CCSD(T) for e⁻ + Fe(CO)5 → Fe(CO)4⁺ + CO + 2 e⁻ (and over 0.35 eV for the vertical ionisation energy, the adiabatic ionisation energy and 1 more threshold), so the main value is unsure.", "CCSD(T) is unsure, since its triples move it by 1.19 eV for e⁻ + Fe(CO)5 → Fe(CO)4⁺ + CO + 2 e⁻ (and over 0.6 eV for the adiabatic ionisation energy and 2 more thresholds).", "The double hybrid lies 1.88 eV outside the other functionals' range for e⁻ + Fe(CO)5 → Fe(CO)4⁻ + CO (and over 0.6 eV for the vertical ionisation energy, the adiabatic ionisation energy, the adiabatic electron affinity and 4 more thresholds). Either side may be wrong, as where one determinant describes a species badly.", "In PBE0-D3(BJ) and r²SCAN-D4 the first search's form of Fe(CO)5⁻ is lower than the one given, by up to 0.23 eV.", "In the reference determinant of CCSD(T), Fe(CO)5⁻ is a mixture of spins (⟨S²⟩ is 1.12, against 0.75 for a pure doublet), which makes CCSD(T) and B2GP-PLYP-D3(BJ) less sure.", "The methods disagree on the spin of Fe(CO)4: the singlet is lower in B2GP-PLYP-D3(BJ), by up to 1.11 eV. The relaxed Fe(CO)4 is taken as the triplet in every method.", "In the reference determinant of B2GP-PLYP-D3(BJ), Fe(CO)4 is a mixture of spins (⟨S²⟩ is 2.44, against 2.00 for a pure triplet), which makes B2GP-PLYP-D3(BJ) less sure.", "The methods disagree on the spin of Fe(CO)4⁺: the quartet is lower in ωB97M-V, by up to 0.05 eV. The relaxed Fe(CO)4⁺ is taken as the doublet in every method.", "In the reference determinant of CCSD(T), Fe(CO)4⁻ is a mixture of spins (⟨S²⟩ is 1.12, against 0.75 for a pure doublet), which makes CCSD(T) and B2GP-PLYP-D3(BJ) less sure.", "In the reference determinant of B2GP-PLYP-D3(BJ), Fe(CO)5 at the anion's structure is a mixture of spins (⟨S²⟩ is 2.30, against 2.00 for a pure triplet), which makes B2GP-PLYP-D3(BJ) less sure."]}, "run_times": ["ωB97X-D3(BJ) relaxations of a neutral species, with its vibrations, and its single points in four functionals and with spin–orbit coupling, and its ions at that structure, its Hartree–Fock orbitals and its dipole in small fields, in PySCF, 2 runs (9 to 11 atoms): 2,067 to 2,435 s each on 8 vCPUs (AMD EPYC, Intel Xeon).", "CCSD(T) in a quadruple-zeta basis, in PySCF, 5 runs (11 atoms): 1,335 to 17,051 s each on 60 vCPUs (AMD EPYC, Intel Xeon).", "search over the ions' shapes, conformers and spins, with the learned potential OrbMol-v2, 2 runs (9 to 11 atoms): 48 to 49 s each on 4 vCPUs (AMD EPYC).", "ωB97X-D3(BJ) relaxations of a cation, with its vibrations, and its single points in four functionals and with spin–orbit coupling, in PySCF, 2 runs (9 to 11 atoms): 1,771 to 2,874 s each on 8 vCPUs (AMD EPYC).", "ωB97X-D3(BJ) relaxations of an anion, with its vibrations, and its single points in four functionals and with spin–orbit coupling, in PySCF, 2 runs (9 to 11 atoms): 2,452 to 4,851 s each on 8 vCPUs (AMD EPYC).", "ωB97X-D3(BJ) relaxations of an anion, with its vibrations, and its single points in four functionals and with spin–orbit coupling, in PySCF (11 atoms): 2,253 s on 16 vCPUs (AMD EPYC).", "CCSD(T) in a quadruple-zeta basis, in PySCF, with no result as it passed its time limit: 21,604 s on 60 vCPUs (Intel Xeon).", "CCSD(T) in a quadruple-zeta basis, in PySCF, 6 runs (9 atoms): 7,057 to 13,241 s each on 32 vCPUs (AMD EPYC).", "ωB97X-D3(BJ) relaxations of a neutral species, with its vibrations, and its single points in four functionals and with spin–orbit coupling, and its ions at that structure, its Hartree–Fock orbitals and its dipole in small fields, in PySCF (2 atoms): 21 s on 4 vCPUs (AMD EPYC).", "CCSD(T) in a quadruple-zeta basis, in PySCF, 2 runs (2 atoms): 7 to 11 s each on 4 vCPUs (AMD EPYC).", "ωB97X-D3(BJ) relaxations of a cation, with its vibrations, and its single points in four functionals and with spin–orbit coupling, in PySCF (2 atoms): 26 s on 4 vCPUs (AMD EPYC).", "ωB97X-D3(BJ) relaxations of an anion, in PySCF (2 atoms): 14 s on 4 vCPUs (AMD EPYC)."]}